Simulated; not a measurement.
{"formula": "Sr2Zn2O2TeSe", "space_group": "P3m1", "property": "Bader charges", "method": {"name": "r²SCAN, with Bader's analysis of the density", "program": "our DFT code", "known_error": "In our tests on over 100 crystals, our DFT code's and VASP's mean charges of an element differed by 0.01 e in the median, and by about 0.3 e at most, in perchlorates, where our DFT code's match a calculation with all the electrons."}, "notes": ["Sites are numbered by element in the order of the structure's list, and are given only where an element's atoms differ by 0.05 e or more.", "A Bader charge is not an oxidation state: in a salt it's usually smaller, and in an alloy it also counts how the atoms share the space.", "Our own script averages the atoms' charges, and gives any maximum of the density on a bond between two like atoms of a non-metal or metalloid to those atoms.", "The values leave out spin–orbit coupling.", "The remaining notes are on the crystal's structure and ground state.", "The gap of an oxide of Zn, Cd, In or tetravalent Sn in r²SCAN is often half the real one.", "With spin–orbit coupling a gap in r²SCAN is usually too narrow, so it needn't be nearer the real one than the gap without."], "structure": {"cell": {"a": 4.108, "c": 12.067}, "sites": [["Sr", "1a", 0, 0, 0], ["Sr", "1b", "1/3", "2/3", 0.4803], ["Zn", "1c", "2/3", "1/3", 0.2718], ["Zn", "1c", "2/3", "1/3", 0.7916], ["O", "1c", "2/3", "1/3", 0.4283], ["O", "1c", "2/3", "1/3", 0.9483], ["Te", "1a", 0, 0, 0.6977], ["Se", "1b", "1/3", "2/3", 0.198]], "relaxed_in": "r²SCAN", "starting_structure": "a calculated one from the Open Quantum Materials Database"}, "values": {"mean_charges_e": {"Sr": 1.57, "Zn": 0.85, "O": -1.42, "Te": -0.91, "Se": -1.09}, "charges_of_unlike_sites_e": {"Zn1": 0.93, "Zn2": 0.76}, "mean_basin_volumes_Å3": {"Sr": 18.9, "Zn": 14.4, "O": 18.5, "Te": 39.4, "Se": 33.4}}, "ground_state": {"method": "r²SCAN", "program": "our DFT code", "energy_above_hull_meV_per_atom": 13, "magnetic_order": "none"}, "run_times": {"this_property": ["Our DFT code, r²SCAN single point with Bader charges (8 atoms, 225 k-points): 18 s on 4 vCPUs (AMD EPYC)."]}}